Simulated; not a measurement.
{"formula": "Na2V(SO4)F3", "space_group": "P-1", "property": "electronic permittivity and Born charges", "method": {"name": "HSE06 perturbation theory, with the ions held, on the structure from r²SCAN+U (U = 1 eV on V), in its magnetic order", "program": "dft", "known_error": "In our tests of HSE06 on 15 magnetic insulators, beside four in which it gave no value or didn't finish, the electronic permittivity was typically 6% from the measured one, and no crystal's mean error was much over 10%, except in two compounds of Eu, whose values were 20 and 51% too high."}, "notes": ["The indices and the reflectance, at normal incidence, hold well below the gap and above the vibrations, and the polarisability is by Clausius and Mossotti's relation. A single permittivity is a mean over directions, and the single index and the reflectance follow from the mean electronic permittivity. The principal indices are listed lowest first, and the birefringence is their spread.", "Tensors have x along a and y in the plane of a and b, and a Born tensor is that of the atom at its site's listed position, with a row for each direction of the field. An element's sites are numbered in the structure's order.", "The structure's stability wasn't tested in HSE06.", "The remaining notes are on the crystal's structure and ground state.", "In our tests on oxides, the gap in r²SCAN with a U missed measured ones by 0.5 eV on average, and was about as often too wide as too narrow.", "r²SCAN+U can choose the wrong magnetic order, or give one to a crystal that really has none."], "structure": {"cell": {"a": 6.336, "b": 6.408, "c": 7.411, "alpha": 66, "beta": 89.4, "gamma": 85.65}, "sites": [["Na", "2i", 0.2945, 0.3191, 0.2004], ["Na", "2i", 0.4647, 0.2244, 0.7139], ["V", "1a", 0, 0, 0], ["V", "1g", 0, 0.5, 0.5], ["S", "2i", 0.228, 0.7084, 0.7735], ["O", "2i", 0.0472, 0.7068, 0.6466], ["O", "2i", 0.1276, 0.7335, 0.9508], ["O", "2i", 0.3593, 0.8965, 0.6683], ["O", "2i", 0.355, 0.4885, 0.8491], ["F", "2i", 0.0781, 0.2263, 0.7333], ["F", "2i", 0.2651, 0.0218, 0.1066], ["F", "2i", 0.2871, 0.4956, 0.4231]], "relaxed_in": "r²SCAN+U (U = 1 eV on V)", "starting_structure": "a calculated one from the Materials Cloud three-dimensional crystals database, as copied in the data set Massive Atomic Diversity"}, "values": {"electronic_permittivity": 2.31, "refractive_index": 1.52, "principal_refractive_indices": [1.49, 1.505, 1.56], "birefringence": 0.07, "reflectance_below_the_gap": 0.042, "electronic_polarisability_Å3_per_formula_unit": 9.92, "electronic_permittivity_tensor": [[2.26, -0.01, 0], [-0.01, 2.36, 0.1], [0, 0.1, 2.29]], "born_charges_e": [{"site": "Na1", "mean": 1.11, "tensor": [[1.23, 0.01, 0.01], [0, 1.01, -0.04], [0.01, 0.04, 1.08]]}, {"site": "Na2", "mean": 1.17, "tensor": [[1.31, -0.01, 0.01], [0, 1.19, 0.03], [0.01, -0.07, 1.03]]}, {"site": "V1", "mean": 3.45, "tensor": [[3.13, -0.36, 0.18], [-0.12, 4.01, 0.05], [-0.25, 0.67, 3.22]]}, {"site": "V2", "mean": 3.4, "tensor": [[3.15, 0.36, 0.07], [-0.06, 3.28, -0.01], [0.2, 0.04, 3.76]]}, {"site": "S", "mean": 3.58, "tensor": [[3.54, -0.06, -0.17], [0.21, 3.59, 0.9], [0.17, 0.17, 3.6]]}, {"site": "O1", "mean": -1.56, "tensor": [[-1.55, -0.46, -0.58], [-0.68, -1.54, -0.81], [-0.77, -0.66, -1.57]]}, {"site": "O2", "mean": -1.68, "tensor": [[-1.2, 0.58, 0.51], [0.65, -2.13, -0.96], [0.55, -0.84, -1.72]]}, {"site": "O3", "mean": -1.31, "tensor": [[-1.44, -0.41, 0.35], [-0.4, -1.35, 0.17], [0.28, 0.27, -1.14]]}, {"site": "O4", "mean": -1.34, "tensor": [[-1.29, 0.42, -0.18], [0.4, -1.64, 0.17], [-0.19, 0.21, -1.1]]}, {"site": "F1", "mean": -1.18, "tensor": [[-0.62, -0.02, 0.07], [0.01, -0.99, 0.66], [0.03, 0.69, -1.93]]}, {"site": "F2", "mean": -1.12, "tensor": [[-1.51, -0.15, -0.38], [-0.23, -0.98, -0.07], [-0.31, -0.11, -0.86]]}, {"site": "F3", "mean": -1.1, "tensor": [[-1.61, 0.11, 0.25], [0.14, -0.79, -0.06], [0.25, -0.05, -0.89]]}]}, "ground_state": {"method": "r²SCAN+U", "program": "dft", "energy_above_hull_meV_per_atom": 0, "magnetic_order": "ferrimagnetic"}, "notes_on_the_results": {"notes": ["The remaining notes are on the crystal's structure and ground state.", "Its opposed V moments are equal, as in an antiferromagnet, and it counts as ferrimagnetic only because no symmetry relates their sites."]}, "run_times": {"this_property": ["HSE06 single point (22 atoms, 3×3×3 k-mesh, spin-polarised): 18 min on 16 vCPUs (AMD EPYC).", "HSE06 DFPT permittivity and Born charges with their ground state (22 atoms, 3×3×3 k-mesh, further k-points of its own for the field's response, spin-polarised): 5.8 min on 32 vCPUs (AMD EPYC).", "Together these used 7.8 vCPU-hours."]}}